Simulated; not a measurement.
{"formula": "Y2Fe3Ir", "space_group": "P6_3/mmc", "property": "plasma frequency and Fermi velocity", "method": {"name": "r²SCAN", "program": "The DFT code and BoltzTraP2 26.3.1", "known_error": "In our tests on 28 metals, its plasma frequencies missed the measured ones by 13% in the median and were mostly too high, most of all in the magnets Fe and FeSn, at 1.7 and 2.6 times the measured."}, "notes": ["BoltzTraP2 interpolated the bands from 105 irreducible k-points. The sums over the Fermi surface are at 300 K, without spin–orbit coupling. The plasma frequency is Drude's, unscreened. All electrons are taken to have one mean free path λ, which isn't calculated. Correlations that make electrons heavier are left out.", "These are the figures of the magnetic order that is given, and can change much with that order.", "The remaining notes are on the crystal's structure and ground state.", "r²SCAN puts the magnetic metals Cr, Fe and Co too low in energy beside many of their compounds, so one that has been made can seem unstable, most of all where that element is among its competing phases.", "r²SCAN can give a metal moments that are too large, or that the real one lacks, and can choose the wrong order."], "values": {"plasma_frequency_eV": 2.43, "rms_fermi_velocity_1e5_m_per_s": 2.72, "resistivity_times_mean_free_path_1e-16_ohm_m2": 27.1, "lowest_plasma_frequency_eV": 2.02, "highest_plasma_frequency_eV": 3.09, "resistivity_times_mean_free_path_along_best_axis_1e-16_ohm_m2": 18.6, "resistivity_times_mean_free_path_along_worst_axis_1e-16_ohm_m2": 35.2, "spin_polarisation_of_current_percent": 53}, "structure": {"cell": {"a": 5.198, "c": 8.809}, "sites": [["Y", "4f", "1/3", "2/3", 0.0629], ["Fe", "6h", 0.834, 0.668, 0.25], ["Ir", "2a", 0, 0, 0]], "relaxed_in": "r²SCAN", "starting_structure": "a guess, made by putting other elements into a structure that a learned potential had relaxed, and scaling its cell"}, "ground_state": {"method": "r²SCAN", "program": "dft", "energy_above_hull_meV_per_atom": 99, "magnetic_order": "ferromagnetic"}, "notes_on_the_results": {"notes": ["The plasma frequency is 2.02 eV in the ab plane and 3.09 along c, with a root mean square of 2.43.", "The resistivity times λ is 35.2 × 10⁻¹⁶ Ω m² in the ab plane and 18.6 along c, with a harmonic mean of 27.1.", "The mean plasma frequency is 2.13 eV for the majority spin and 1.17 eV for the minority spin, which add in squares. In these sums the two spins have 0.20 and 0.32 states per eV and atom, with root-mean-square velocities of 3.81 and 1.68 × 10⁵ m/s. With one relaxation time, the current's spin polarisation is 53%, in favour of the majority spin."]}, "run_times": {"this_property": ["r²SCAN single point with band energies, 3 runs (12 atoms, 600 k-points, spin-polarised): from 17 s (bands at 48 k-points) to 2.1 min (bands at 320 k-points) on 16 vCPUs (Intel Xeon), summing to 2.9 min.", "BoltzTraP2, band interpolation and Boltzmann transport, 2 runs (12 atoms): 5 s (18 bands, 48 irreducible k-points) and 5 s (17 bands, 105 irreducible k-points) on 4 vCPUs (Intel Xeon).", "Together these used 47 vCPU-minutes."]}}